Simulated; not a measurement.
{"molecule": "Ag(PMe3)", "what": "How (trimethylphosphine)silver ionises, takes up an electron and breaks into ions, in the gas", "formula": "C3H9AgP", "ligands": {"PMe3": "trimethylphosphine"}, "about": "Each species is calculated as one molecule in vacuum, in its lowest form found. Molecules are chosen to fill series, and some have never been made.", "series": ["The ions of M(PMe3), in the gas", "The ions of AgL (L neutral), in the gas", "Ions by the loss of PMe3 from M(PMe3), in the gas", "Ions by the loss of L from AgL (L neutral), in the gas"], "method": {"program": "PySCF 2.15.1, with density fitting. Our own code converges most of its orbitals, by direct minimisation, moves the atoms, and does some of its sums in a faster order.", "structures": "Relaxed in ωB97X-D3(BJ) and def2-TZVP (def2-SVP on C and H past 12 atoms), with core potentials beyond Kr, and with diffuse s and p functions for an anion. Differences of its forces gave the harmonic vibrations. Hirshfeld's charges and spins rest on spherical, spin-restricted Hartree–Fock atoms in their ground configurations, with fractional fillings.", "search": "A neutral's shapes, conformers and spins were searched with the learned potential OrbMol-v2, and then with DFT. Each ion was relaxed in its likely spins, first in def2-SVP, from the neutral's structure, from forms that the potential proposed and, with up to 8 atoms, from stretched and bent ones. It's the lowest form that any start reached, even if its bonds changed. Other isomers weren't searched for, and may lie lower.", "energies": "Differences of single points on those structures, with all electrons and scalar relativity (X2C), in x2c-TZVPPall with diffuse s, p and d functions (on H, x2c-TZVPall with a diffuse s). Each electronic state is the lowest found in ωB97X-D3(BJ), and the other methods start from it. Open shells are unrestricted, and so is a singlet where that was found to lower it. The main method is ωB97M-V, whose VV10 term is added after convergence, and B2GP-PLYP is a double hybrid. Each species has the spin that is lowest in ωB97M-V, unless all three other functionals put another lower. PBE0, and r²SCAN more so, tend to spread a hole or an extra electron too widely, which makes such ions too stable. An anion counts only if it holds its electron, in ωB97M-V and at its own structure, since the energy of one that doesn't depends on the basis.", "CCSD(T)": "On BHandHLYP's determinant of the same state, in x2c-QZVPPall with diffuse s to f functions (on H, x2c-TZVPPall with diffuse s and p). The empty orbitals are cut to the natural ones with fillings over about 10⁻⁴, and MP2 adds the rest. The valence is correlated, with the outer core of groups 1 to 12 and the filled d shell of groups 13 and 14. It isn't extrapolated to a complete basis.", "shared_terms": "Every method's value includes the same spin–orbit shift, from two-component X2C with Boettger's screening, in a split-valence basis, with 30% exact and 70% non-collinear Slater exchange, whose spin part is scaled where a transition metal's spin would otherwise change. In tests that scaling itself lowered a state by up to 0.14 eV (2% of an ionisation energy), and which states had it isn't recorded. The shift can also miss much of a degenerate level's lowering, which matters most in small radicals of heavy metals. Adiabatic values and thresholds are for 0 K, with the same unscaled zero-point energies. Vertical ones have none. An affinity is positive where the anion lies below the neutral.", "neutrals_whose_search_was_refined_in_PBE0-D3(BJ)_in_dft": ["PMe3"]}, "checks_against_measurements": ["On 24 measured vertical ionisation energies of transition metals' compounds (d⁰ and d¹⁰ halides and oxides, metallocenes and two carbonyls), ωB97M-V is off by a mean of 0.22 eV (2.3%), which passes the limit of 5% that was set beforehand, as do its trends. It had no case like this one, so this counts as unchecked.", "On 23 measured adiabatic ionisation energies of transition metals' compounds (small oxides, carbonyls, Cp compounds and three monofluorides), ωB97M-V is off by a mean of 0.22 eV (2.9%), which passes the limit of 5% that was set beforehand, as do its trends. It had no case like this one, so this counts as unchecked.", "On 36 measured adiabatic electron affinities of transition metals' compounds (mostly oxides and carbonyls, with only two halides), ωB97M-V is off by a mean of 0.20 eV (9.8%), which passes the limit of 12% that was set beforehand, as do its trends. It had no case like this one, so this counts as unchecked.", "On 14 measured vertical detachment energies (two thirds of them of metal halides' closed-shell anions), ωB97M-V is off by a mean of 0.13 eV (2.7%), but that is too few to judge. It gave no value for 1 more. Its mean signed error is -2.0%, and its largest is 0.22 eV. Its differences between related molecules are 17% off, and 5 of the 5 that are clearly not zero have the right sign. The other methods' mean errors are PBE0-D3(BJ) 11.1% on 14, r²SCAN-D4 15.0% on 14, B2GP-PLYP-D3(BJ) 5.4% on 14, CCSD(T) 1.2% on 14.", "On 16 measured thresholds of dissociative ionisation (of halomethanes, three hydrides and three carbonyls), ωB97M-V is off by a mean of 0.25 eV (2.1%), which passes the limit of 3% that was set beforehand, as do its trends. It had no case like this one, so this counts as unchecked.", "Vertical affinities and the other thresholds have no check of their own."], "check_of_the_search": "120 of these molecules, of up to 25 atoms, were drawn at random and calculated again from other starts, with twice the search. Of 63 main-group ones, 59 kept their ionisation energies and adiabatic affinity within 0.05 eV (about 0.5% of an ionisation energy), and in 1 a value changed by over 0.2 eV or only one search found the ion. Of 57 with a transition metal, 54 kept their ionisation energies and adiabatic affinity within 0.05 eV (about 0.5% of an ionisation energy), and in none a value changed by over 0.2 eV or only one search found the ion.", "check_in_a_second_code": "Psi4 1.11 repeated ωB97M-V's single points for 56 small molecules drawn at random, from its own first guess and with no search for the electronic state. Of 99 adiabatic ionisation energies and affinities, 88 agree within 0.02 eV (about 0.2% of an ionisation energy, or 1% of an affinity), and 9 differ by over 0.1 eV. In 8 of those Psi4's total energies are the higher, as they would be if it stopped in a higher state. The median difference is 0.3 meV. ", "doubts": ["Some of these results are doubtful; see the notes after them."], "ionisation": {"vertical_ionisation_energy": {"eV": {"ωB97M-V": 5.04, "PBE0-D3(BJ)": 5.18, "r²SCAN-D4": 5.33, "B2GP-PLYP-D3(BJ)": 5.18, "CCSD(T)": 5.25}, "agreement": "They agree on its sign, and span 0.29 eV (6% of ωB97M-V's).", "of_which_eV": {"spin–orbit": 0.0}}, "adiabatic_ionisation_energy": {"eV": {"ωB97M-V": 4.99, "PBE0-D3(BJ)": 5.1, "r²SCAN-D4": 5.22, "B2GP-PLYP-D3(BJ)": 5.09, "CCSD(T)": 5.17}, "agreement": "They agree on its sign, and span 0.23 eV (5% of ωB97M-V's).", "of_which_eV": {"zero-point": 0.03, "spin–orbit": 0.0}}, "the_ion's_relaxation_from_the_neutral's_structure_in_ωB97M-V_eV": -0.08, "the_orbital_that_is_emptied_in_ωB97M-V": {"percent_on": {"Ag 5s": 76, "P 3p": 7, "P 3s": 6, "beyond the free atoms' filled and partly filled shells": 7}, "rms_radius_Å": 2.2, "without_that_electron_it_is_a": "singlet"}}, "attachment": {"vertical_electron_affinity": {"eV": {"ωB97M-V": 0.01, "PBE0-D3(BJ)": 0.04, "r²SCAN-D4": 0.06, "B2GP-PLYP-D3(BJ)": 0.04, "CCSD(T)": 0.19}, "agreement": "They leave its sign open, as one is within 0.05 eV of zero, and span 0.18 eV.", "of_which_eV": {"spin–orbit": 0.0}}, "adiabatic_electron_affinity": {"the_ion_is": "loosely held pieces", "eV": {"ωB97M-V": 0.88, "PBE0-D3(BJ)": 0.87, "r²SCAN-D4": 0.84, "B2GP-PLYP-D3(BJ)": 0.88, "CCSD(T)": 1.05}, "agreement": "They agree on its sign, and span 0.21 eV (24% of ωB97M-V's).", "of_which_eV": {"zero-point": 0.02, "spin–orbit": 0.0}}, "anion's_vertical_detachment_energy": {"the_ion_is": "loosely held pieces", "eV": {"ωB97M-V": 1.28, "PBE0-D3(BJ)": 1.31, "r²SCAN-D4": 1.4, "B2GP-PLYP-D3(BJ)": 1.34, "CCSD(T)": 1.49}, "agreement": "They agree on its sign, and span 0.21 eV (16% of ωB97M-V's).", "of_which_eV": {"spin–orbit": 0.0}}, "the_ion's_relaxation_from_the_neutral's_structure_in_ωB97M-V_eV": -0.85, "the_extra_electron's_orbital_in_the_relaxed_anion_in_ωB97M-V": {"percent_on": {"Ag 5s": 97}, "rms_radius_Å": 2.3, "without_that_electron_it_is_a": "doublet"}, "notes": ["Ag(PMe3)⁻ has 1 stretched or broken Ag–P bond (4.78 Å). Without the long bond, its pieces are Ag (Hirshfeld charge -0.82) and C3H9P (Hirshfeld charge -0.18).", "A spectrum is unlikely to show the adiabatic value, since that form is so unlike the neutral, and a barrier may lie between them.", "In the search's def2-SVP, the lowest form with the neutral's bonds is a triplet 1.7 eV higher, which may not be a minimum."]}, "breaking": {"a_threshold_is": "The least energy that an electron has to bring, for two parts at rest in their lowest forms. An ion can appear later than that, since no barrier or rate of breaking is calculated, and attachment happens only at the molecule's resonances, which aren't calculated either. A negative threshold means that the step gives out energy. To break a bond into neutrals or an ion pair, an electron usually has to excite the molecule first, which can take several eV more than the energy given. Only the breaks that are listed were calculated, and another, such as one within a ligand or the loss of H2 or HX, may need less.", "breaks": [{"parts": [{"species": "Ag", "name": "silver atom", "spins": {"Ag": "doublet", "Ag⁺": "singlet", "Ag⁻": "singlet"}, "in_ωB97M-V_eV": {"adiabatic ionisation energy": 7.26, "adiabatic electron affinity": 1.09}}, {"species": "PMe3", "name": "trimethylphosphine", "spins": {"PMe3": "singlet", "PMe3⁺": "doublet"}, "in_ωB97M-V_eV": {"adiabatic ionisation energy": 7.79}, "notes": ["No form of PMe3⁻ was found that holds its electron and lies less than 1 eV above PMe3, in ωB97X-D3(BJ) and without zero-point energy."]}], "thresholds": [{"bond dissociation energy at 0 K": "Ag(PMe3) → Ag + PMe3", "eV": {"ωB97M-V": 0.46, "PBE0-D3(BJ)": 0.54, "r²SCAN-D4": 0.66, "B2GP-PLYP-D3(BJ)": 0.55, "CCSD(T)": 0.52}, "agreement": "They agree on its sign, and span 0.20 eV (43% of ωB97M-V's).", "of_which_eV": {"zero-point": -0.03, "spin–orbit": 0.01}}, {"dissociative ionisation": "e⁻ + Ag(PMe3) → Ag⁺ + PMe3 + 2 e⁻", "eV": {"ωB97M-V": 7.72, "PBE0-D3(BJ)": 8.17, "r²SCAN-D4": 8.46, "B2GP-PLYP-D3(BJ)": 8.11, "CCSD(T)": 8.08}, "agreement": "They agree on its sign, and span 0.74 eV (10% of ωB97M-V's).", "of_which_eV": {"zero-point": -0.03, "spin–orbit": 0.01}, "dissociation_energy_of_Ag(PMe3)⁺_into_these_in_ωB97M-V_eV": 2.74}, {"dissociative ionisation": "e⁻ + Ag(PMe3) → Ag + PMe3⁺ + 2 e⁻", "eV": {"ωB97M-V": 8.25, "PBE0-D3(BJ)": 8.11, "r²SCAN-D4": 8.18, "B2GP-PLYP-D3(BJ)": 8.23, "CCSD(T)": 8.37}, "agreement": "They agree on its sign, and span 0.26 eV (3% of ωB97M-V's).", "of_which_eV": {"zero-point": -0.04, "spin–orbit": 0.01}, "dissociation_energy_of_Ag(PMe3)⁺_into_these_in_ωB97M-V_eV": 3.26}, {"dissociative attachment": "e⁻ + Ag(PMe3) → Ag⁻ + PMe3", "eV": {"ωB97M-V": -0.63, "PBE0-D3(BJ)": -0.58, "r²SCAN-D4": -0.56, "B2GP-PLYP-D3(BJ)": -0.6, "CCSD(T)": -0.76}, "agreement": "They agree on its sign, and span 0.20 eV (32% of ωB97M-V's).", "of_which_eV": {"zero-point": -0.03, "spin–orbit": 0.0}, "dissociation_energy_of_Ag(PMe3)⁻_into_these_in_ωB97M-V_eV": 0.25}, {"ion pair": "e⁻ + Ag(PMe3) → Ag⁻ + PMe3⁺ + e⁻", "eV": {"ωB97M-V": 7.17, "PBE0-D3(BJ)": 6.99, "r²SCAN-D4": 6.96, "B2GP-PLYP-D3(BJ)": 7.08, "CCSD(T)": 7.09}, "agreement": "They agree on its sign, and span 0.21 eV (3% of ωB97M-V's).", "of_which_eV": {"zero-point": -0.04, "spin–orbit": 0.0}}]}], "notes": ["In ωB97M-V the lowest dissociative ionisation here is e⁻ + Ag(PMe3) → Ag⁺ + PMe3 + 2 e⁻, at 7.72 eV. Another is lower in PBE0-D3(BJ) and r²SCAN-D4."]}, "structures": [{"species": "Ag(PMe3)", "spin": "doublet", "⟨S²⟩_in_ωB97M-V": 0.75, "starts_relaxed": {"by the learned potential": 32, "by DFT": 2}, "in_ωB97X-D3(BJ)": {"parts": [{"part": "Ag", "count": 1, "Hirshfeld_charge_e": -0.21, "Hirshfeld_spin": 0.88}, {"part": "PMe3", "count": 1, "distances_Å": {"Ag–P": 2.487}, "Hirshfeld_charge_e": 0.22, "Hirshfeld_spin": 0.12}], "zero_point_energy_eV": 3.115, "atoms_Å": "Ag 0.000 0.000 0.000; C -0.472 3.619 -0.310; P 0.755 2.298 -0.577; C 2.203 2.907 0.349; C 1.253 2.561 -2.311; H -0.774 3.626 0.748; H -0.075 4.610 -0.581; H -1.367 3.410 -0.915; H 3.055 2.233 0.175; H 2.482 3.929 0.050; H 1.976 2.893 1.426; H 1.574 3.599 -2.493; H 0.407 2.323 -2.972; H 2.079 1.878 -2.559"}}, {"species": "Ag(PMe3)⁺", "spin": "singlet", "starts_relaxed": {"by the learned potential": 13, "by DFT": 2}, "in_ωB97X-D3(BJ)": {"parts": [{"part": "Ag", "count": 1, "Hirshfeld_charge_e": 0.5}, {"part": "PMe3", "count": 1, "distances_Å": {"Ag–P": 2.374}, "Hirshfeld_charge_e": 0.5}], "zero_point_energy_eV": 3.145, "atoms_Å": "Ag 0.000 0.000 0.000; C -0.622 3.433 -0.245; P 0.662 2.205 -0.578; C 2.125 2.758 0.329; C 1.071 2.379 -2.331; H -0.874 3.431 0.825; H -0.265 4.435 -0.529; H -1.527 3.197 -0.822; H 2.973 2.091 0.118; H 2.389 3.783 0.025; H 1.924 2.744 1.410; H 1.370 3.416 -2.544; H 0.197 2.122 -2.947; H 1.899 1.704 -2.592"}}, {"species": "Ag(PMe3)⁻", "spin": "singlet", "spins_relaxed": ["singlet", "triplet"], "starts_relaxed": {"by the learned potential": 14, "by DFT": 5}, "in_ωB97X-D3(BJ)": {"parts": [{"part": "Ag", "count": 1, "Hirshfeld_charge_e": -0.82}, {"part": "PMe3", "count": 1, "distances_Å": {"Ag–P": 4.78}, "Hirshfeld_charge_e": -0.18}], "zero_point_energy_eV": 3.097, "atoms_Å": "Ag 0.000 0.000 0.000; C 3.231 -2.728 0.034; P 2.529 -3.865 -1.230; C 2.116 -2.643 -2.540; C 0.855 -4.117 -0.513; H 3.401 -3.280 0.972; H 4.202 -2.343 -0.316; H 2.553 -1.880 0.229; H 1.535 -3.137 -3.335; H 1.531 -1.802 -2.133; H 3.045 -2.255 -2.988; H 0.225 -4.667 -1.230; H 0.373 -3.154 -0.273; H 0.933 -4.721 0.405"}}], "notes_on_the_results": {"doubts": ["ωB97M-V is 0.35 eV from CCSD(T) for e⁻ + Ag(PMe3) → Ag⁺ + PMe3 + 2 e⁻, so the main value is unsure."]}, "run_times": ["search over shapes, conformers and spins, with the learned potential OrbMol-v2 (14 atoms): 40 s on 4 vCPUs (AMD EPYC).", "ωB97X-D3(BJ) relaxations of a neutral species, with its vibrations, and its single points in four functionals and with spin–orbit coupling, and its ions at that structure, its Hartree–Fock orbitals and its dipole in small fields, in PySCF (14 atoms): 646 s on 8 vCPUs (AMD EPYC).", "CCSD(T) in a quadruple-zeta basis, in PySCF, 6 runs (14 atoms): 309 to 3,583 s each on 16 vCPUs (AMD EPYC).", "search over the ions' shapes, conformers and spins, with the learned potential OrbMol-v2, 2 runs (13 to 14 atoms): 29 to 79 s each on 4 vCPUs (AMD EPYC).", "ωB97X-D3(BJ) relaxations of a cation, with its vibrations, and its single points in four functionals and with spin–orbit coupling, in PySCF (14 atoms): 329 s on 8 vCPUs (AMD EPYC).", "ωB97X-D3(BJ) relaxations of an anion, with its vibrations, and its single points in four functionals and with spin–orbit coupling, in PySCF (14 atoms): 422 s on 8 vCPUs (AMD EPYC).", "ωB97X-D3(BJ) relaxations of a neutral species, with its vibrations, and its single points in four functionals and with spin–orbit coupling, and its ions at that structure, its Hartree–Fock orbitals and its dipole in small fields, in PySCF, 2 runs (1 to 13 atoms): 47 to 248 s each on 4 vCPUs (AMD EPYC).", "CCSD(T) in a quadruple-zeta basis, in PySCF, 3 runs (1 atoms): 10 to 39 s each on 4 vCPUs (AMD EPYC).", "ωB97X-D3(BJ) relaxations of a cation, with its vibrations, and its single points in four functionals and with spin–orbit coupling, in PySCF, 2 runs (1 to 13 atoms): 18 to 298 s each on 4 vCPUs (AMD EPYC).", "ωB97X-D3(BJ) relaxations of an anion, with its vibrations, and its single points in four functionals and with spin–orbit coupling, in PySCF (1 atoms): 31 s on 4 vCPUs (AMD EPYC).", "CCSD(T) in a quadruple-zeta basis, in PySCF, 2 runs (13 atoms): 243 to 280 s each on 8 vCPUs (AMD EPYC).", "ωB97X-D3(BJ) relaxations of an anion, in PySCF (13 atoms): 48 s on 4 vCPUs (AMD EPYC)."]}